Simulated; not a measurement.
{"molecule": "Ni(vtms)(CO)2", "what": "How dicarbonyl(vinyltrimethylsilane)nickel ionises, takes up an electron and breaks into ions, in the gas", "formula": "C7H12NiO2Si", "ligands": {"vtms": "vinyltrimethylsilane", "CO": "carbonyl"}, "about": "Each species is calculated as one molecule in vacuum, in its lowest form found. Molecules are chosen to fill series, and some have never been made.", "series": ["The ions of Ni(CO)2L (L neutral), in the gas", "Ions by the loss of L from Ni(CO)2L (L neutral), in the gas", "Ions by the loss of CO from Ni(CO)2L (L neutral), in the gas"], "method": {"program": "PySCF 2.15.1, with density fitting. Our own code converges most of its orbitals, by direct minimisation, moves the atoms, and does some of its sums in a faster order.", "structures": "Relaxed in ωB97X-D3(BJ) and def2-TZVP (def2-SVP on C and H past 12 atoms), with core potentials beyond Kr, and with diffuse s and p functions for an anion. Differences of its forces gave the harmonic vibrations. Hirshfeld's charges and spins rest on spherical, spin-restricted Hartree–Fock atoms in their ground configurations, with fractional fillings.", "search": "A neutral's shapes, conformers and spins were searched with the learned potential OrbMol-v2, and then with DFT. Each ion was relaxed in its likely spins, first in def2-SVP, from the neutral's structure, from forms that the potential proposed and, with up to 8 atoms, from stretched and bent ones. It's the lowest form that any start reached, even if its bonds changed. Other isomers weren't searched for, and may lie lower.", "energies": "Differences of single points on those structures, with all electrons and scalar relativity (X2C), in x2c-TZVPPall with diffuse s, p and d functions (on H, x2c-TZVPall with a diffuse s). Each electronic state is the lowest found in ωB97X-D3(BJ), and the other methods start from it. Open shells are unrestricted, and so is a singlet where that was found to lower it. The main method is ωB97M-V, whose VV10 term is added after convergence, and B2GP-PLYP is a double hybrid. Each species has the spin that is lowest in ωB97M-V, unless all three other functionals put another lower. PBE0, and r²SCAN more so, tend to spread a hole or an extra electron too widely, which makes such ions too stable. An anion counts only if it holds its electron, in ωB97M-V and at its own structure, since the energy of one that doesn't depends on the basis.", "shared_terms": "Every method's value includes the same spin–orbit shift, from two-component X2C with Boettger's screening, in a split-valence basis, with 30% exact and 70% non-collinear Slater exchange, whose spin part is scaled where a transition metal's spin would otherwise change. In tests that scaling itself lowered a state by up to 0.14 eV (2% of an ionisation energy), and which states had it isn't recorded. The shift can also miss much of a degenerate level's lowering, which matters most in small radicals of heavy metals. Adiabatic values and thresholds are for 0 K, with the same unscaled zero-point energies. Vertical ones have none. An affinity is positive where the anion lies below the neutral.", "neutrals_whose_search_was_refined_in_PBE0-D3(BJ)_in_dft": ["Ni(vtms)(CO)2", "Ni(CO)2", "SiMe3(vinyl)", "CO"]}, "checks_against_measurements": ["On 24 measured vertical ionisation energies of transition metals' compounds (d⁰ and d¹⁰ halides and oxides, metallocenes and two carbonyls), ωB97M-V is off by a mean of 0.22 eV (2.3%), which passes the limit of 5% that was set beforehand, as do its trends. It had no case like this one, so this counts as unchecked.", "On 23 measured adiabatic ionisation energies of transition metals' compounds (small oxides, carbonyls, Cp compounds and three monofluorides), ωB97M-V is off by a mean of 0.22 eV (2.9%), which passes the limit of 5% that was set beforehand, as do its trends. It had no case like this one, so this counts as unchecked.", "On 36 measured adiabatic electron affinities of transition metals' compounds (mostly oxides and carbonyls, with only two halides), ωB97M-V is off by a mean of 0.20 eV (9.8%), which passes the limit of 12% that was set beforehand, as do its trends. It had no case like this one, so this counts as unchecked.", "On 14 measured vertical detachment energies (two thirds of them of metal halides' closed-shell anions), ωB97M-V is off by a mean of 0.13 eV (2.7%), but that is too few to judge. It gave no value for 1 more. Its mean signed error is -2.0%, and its largest is 0.22 eV. Its differences between related molecules are 17% off, and 5 of the 5 that are clearly not zero have the right sign. The other methods' mean errors are PBE0-D3(BJ) 11.1% on 14, r²SCAN-D4 15.0% on 14, B2GP-PLYP-D3(BJ) 5.4% on 14, CCSD(T) 1.2% on 14.", "On 16 measured thresholds of dissociative ionisation (of halomethanes, three hydrides and three carbonyls), ωB97M-V is off by a mean of 0.25 eV (2.1%), which passes the limit of 3% that was set beforehand, as do its trends. It had no case like this one, so this counts as unchecked.", "Vertical affinities and the other thresholds have no check of their own."], "check_of_the_search": "120 of these molecules, of up to 25 atoms, were drawn at random and calculated again from other starts, with twice the search. Of 63 main-group ones, 59 kept their ionisation energies and adiabatic affinity within 0.05 eV (about 0.5% of an ionisation energy), and in 1 a value changed by over 0.2 eV or only one search found the ion. Of 57 with a transition metal, 54 kept their ionisation energies and adiabatic affinity within 0.05 eV (about 0.5% of an ionisation energy), and in none a value changed by over 0.2 eV or only one search found the ion.", "check_in_a_second_code": "Psi4 1.11 repeated ωB97M-V's single points for 56 small molecules drawn at random, from its own first guess and with no search for the electronic state. Of 99 adiabatic ionisation energies and affinities, 88 agree within 0.02 eV (about 0.2% of an ionisation energy, or 1% of an affinity), and 9 differ by over 0.1 eV. In 8 of those Psi4's total energies are the higher, as they would be if it stopped in a higher state. The median difference is 0.3 meV. ", "doubts": ["Some of these results are doubtful; see the notes after them."], "ionisation": {"vertical_ionisation_energy": {"eV": {"ωB97M-V": 7.66, "PBE0-D3(BJ)": 7.74, "r²SCAN-D4": 8.18, "B2GP-PLYP-D3(BJ)": 9.29}, "agreement": "They agree on its sign, and span 1.63 eV (21% of ωB97M-V's).", "of_which_eV": {"spin–orbit": -0.01}}, "adiabatic_ionisation_energy": {"eV": {"ωB97M-V": 7.07, "PBE0-D3(BJ)": 7.31, "r²SCAN-D4": 7.95, "B2GP-PLYP-D3(BJ)": 8.91}, "agreement": "They agree on its sign, and span 1.84 eV (26% of ωB97M-V's).", "of_which_eV": {"zero-point": -0.02, "spin–orbit": -0.01}}, "the_ion's_relaxation_from_the_neutral's_structure_in_ωB97M-V_eV": -0.57, "the_orbital_that_is_emptied_in_ωB97M-V": {"percent_on": {"Ni 3d": 89, "Ni 4s": 6}, "rms_radius_Å": 0.9, "without_that_electron_it_is_a": "doublet"}}, "attachment": {"vertical_electron_affinity": {"eV": {"ωB97M-V": 0.13, "PBE0-D3(BJ)": 0.34, "r²SCAN-D4": 0.43, "B2GP-PLYP-D3(BJ)": -0.02}, "agreement": "They leave its sign open, as one is within 0.05 eV of zero, and span 0.45 eV (346% of ωB97M-V's).", "of_which_eV": {"spin–orbit": 0.0}}, "adiabatic_electron_affinity": {"eV": {"ωB97M-V": 0.38, "PBE0-D3(BJ)": 0.6, "r²SCAN-D4": 0.77, "B2GP-PLYP-D3(BJ)": 0.3}, "agreement": "They agree on its sign, and span 0.47 eV (124% of ωB97M-V's).", "of_which_eV": {"zero-point": 0.07, "spin–orbit": 0.0}}, "anion's_vertical_detachment_energy": {"eV": {"ωB97M-V": 0.71, "PBE0-D3(BJ)": 0.91, "r²SCAN-D4": 1.02, "B2GP-PLYP-D3(BJ)": 0.55}, "agreement": "They agree on its sign, and span 0.47 eV (66% of ωB97M-V's).", "of_which_eV": {"spin–orbit": 0.0}}, "the_ion's_relaxation_from_the_neutral's_structure_in_ωB97M-V_eV": -0.18, "the_extra_electron's_orbital_in_the_relaxed_anion_in_ωB97M-V": {"percent_on": {"C 2p": 61, "O 2p": 17, "Ni 3d": 5, "beyond the free atoms' filled and partly filled shells": 12}, "rms_radius_Å": 2.3, "without_that_electron_it_is_a": "singlet"}}, "breaking": {"a_threshold_is": "The least energy that an electron has to bring, for two parts at rest in their lowest forms. An ion can appear later than that, since no barrier or rate of breaking is calculated, and attachment happens only at the molecule's resonances, which aren't calculated either. A negative threshold means that the step gives out energy. To break a bond into neutrals or an ion pair, an electron usually has to excite the molecule first, which can take several eV more than the energy given. Only the breaks that are listed were calculated, and another, such as one within a ligand or the loss of H2 or HX, may need less.", "breaks": [{"parts": [{"species": "Ni(CO)2", "name": "dicarbonylnickel", "spins": {"Ni(CO)2": "singlet", "Ni(CO)2⁺": "doublet", "Ni(CO)2⁻": "doublet"}, "in_ωB97M-V_eV": {"adiabatic ionisation energy": 7.22, "adiabatic electron affinity": 0.46}}, {"species": "SiMe3(vinyl)", "name": "vinyltrimethylsilane", "spins": {"SiMe3(vinyl)": "singlet", "SiMe3(vinyl)⁺": "doublet"}, "in_ωB97M-V_eV": {"adiabatic ionisation energy": 9.09}, "notes": ["No form of SiMe3(vinyl)⁻ was found that holds its electron and lies less than 1 eV above SiMe3(vinyl), in ωB97X-D3(BJ) and without zero-point energy."]}], "thresholds": [{"bond dissociation energy at 0 K": "Ni(vtms)(CO)2 → Ni(CO)2 + SiMe3(vinyl)", "eV": {"ωB97M-V": 1.48, "PBE0-D3(BJ)": 1.57, "r²SCAN-D4": 1.77, "B2GP-PLYP-D3(BJ)": 1.75}, "agreement": "They agree on its sign, and span 0.29 eV (20% of ωB97M-V's).", "of_which_eV": {"zero-point": -0.08, "spin–orbit": 0.0}}, {"dissociative ionisation": "e⁻ + Ni(vtms)(CO)2 → Ni(CO)2⁺ + SiMe3(vinyl) + 2 e⁻", "eV": {"ωB97M-V": 8.7, "PBE0-D3(BJ)": 9.07, "r²SCAN-D4": 10.07, "B2GP-PLYP-D3(BJ)": 10.74}, "agreement": "They agree on its sign, and span 2.04 eV (23% of ωB97M-V's).", "of_which_eV": {"zero-point": -0.07, "spin–orbit": -0.01}, "dissociation_energy_of_Ni(vtms)(CO)2⁺_into_these_in_ωB97M-V_eV": 1.62}, {"dissociative ionisation": "e⁻ + Ni(vtms)(CO)2 → Ni(CO)2 + SiMe3(vinyl)⁺ + 2 e⁻", "eV": {"ωB97M-V": 10.56, "PBE0-D3(BJ)": 10.47, "r²SCAN-D4": 10.54, "B2GP-PLYP-D3(BJ)": 10.9}, "agreement": "They agree on its sign, and span 0.43 eV (4% of ωB97M-V's).", "of_which_eV": {"zero-point": -0.16, "spin–orbit": 0.0}, "dissociation_energy_of_Ni(vtms)(CO)2⁺_into_these_in_ωB97M-V_eV": 3.49}, {"dissociative attachment": "e⁻ + Ni(vtms)(CO)2 → Ni(CO)2⁻ + SiMe3(vinyl)", "eV": {"ωB97M-V": 1.01, "PBE0-D3(BJ)": 0.9, "r²SCAN-D4": 0.99, "B2GP-PLYP-D3(BJ)": 3.05}, "agreement": "They agree on its sign, and span 2.15 eV (213% of ωB97M-V's).", "of_which_eV": {"zero-point": -0.1, "spin–orbit": 0.0}, "dissociation_energy_of_Ni(vtms)(CO)2⁻_into_these_in_ωB97M-V_eV": 1.39}, {"ion pair": "e⁻ + Ni(vtms)(CO)2 → Ni(CO)2⁻ + SiMe3(vinyl)⁺ + e⁻", "eV": {"ωB97M-V": 10.1, "PBE0-D3(BJ)": 9.8, "r²SCAN-D4": 9.76, "B2GP-PLYP-D3(BJ)": 12.2}, "agreement": "They agree on its sign, and span 2.44 eV (24% of ωB97M-V's).", "of_which_eV": {"zero-point": -0.18, "spin–orbit": 0.0}}]}, {"parts": [{"species": "Ni(vtms)(CO)", "name": "carbonyl(vinyltrimethylsilane)nickel", "spins": {"Ni(vtms)(CO)": "singlet", "Ni(vtms)(CO)⁺": "doublet", "Ni(vtms)(CO)⁻": "doublet"}, "in_ωB97M-V_eV": {"adiabatic ionisation energy, to Ni(vtms)(CO)⁺ (rearranged)": 6.39, "adiabatic electron affinity": 0.61}, "notes": ["Ni(vtms)(CO)⁺ has 1 new Ni–C contact at a bonding distance (2.16 Å)."]}, {"species": "CO", "name": "carbon monoxide", "spins": {"CO": "singlet", "CO⁺": "doublet"}, "in_ωB97M-V_eV": {"adiabatic ionisation energy": 14.21}, "notes": ["No form of CO⁻ was found that holds its electron and lies less than 1 eV above CO, in ωB97X-D3(BJ) and without zero-point energy."]}], "thresholds": [{"bond dissociation energy at 0 K": "Ni(vtms)(CO)2 → Ni(vtms)(CO) + CO", "eV": {"ωB97M-V": 1.45, "PBE0-D3(BJ)": 1.63, "r²SCAN-D4": 1.82, "B2GP-PLYP-D3(BJ)": 1.75}, "agreement": "They agree on its sign, and span 0.37 eV (26% of ωB97M-V's).", "of_which_eV": {"zero-point": -0.07, "spin–orbit": 0.0}}, {"dissociative ionisation": "e⁻ + Ni(vtms)(CO)2 → Ni(vtms)(CO)⁺ (rearranged) + CO + 2 e⁻", "eV": {"ωB97M-V": 7.83, "PBE0-D3(BJ)": 8.15, "r²SCAN-D4": 8.91, "B2GP-PLYP-D3(BJ)": 9.85}, "agreement": "They agree on its sign, and span 2.02 eV (26% of ωB97M-V's).", "of_which_eV": {"zero-point": -0.12, "spin–orbit": -0.01}, "dissociation_energy_of_Ni(vtms)(CO)2⁺_into_these_in_ωB97M-V_eV": 0.76}, {"dissociative ionisation": "e⁻ + Ni(vtms)(CO)2 → Ni(vtms)(CO) + CO⁺ + 2 e⁻", "eV": {"ωB97M-V": 15.66, "PBE0-D3(BJ)": 15.61, "r²SCAN-D4": 15.65, "B2GP-PLYP-D3(BJ)": 15.77}, "agreement": "They agree on its sign, and span 0.16 eV (1% of ωB97M-V's).", "of_which_eV": {"zero-point": -0.07, "spin–orbit": 0.0}, "dissociation_energy_of_Ni(vtms)(CO)2⁺_into_these_in_ωB97M-V_eV": 8.59}, {"dissociative attachment": "e⁻ + Ni(vtms)(CO)2 → Ni(vtms)(CO)⁻ + CO", "eV": {"ωB97M-V": 0.84, "PBE0-D3(BJ)": 0.9, "r²SCAN-D4": 1.01, "B2GP-PLYP-D3(BJ)": 2.87}, "agreement": "They agree on its sign, and span 2.03 eV (242% of ωB97M-V's).", "of_which_eV": {"zero-point": -0.19, "spin–orbit": 0.0}, "dissociation_energy_of_Ni(vtms)(CO)2⁻_into_these_in_ωB97M-V_eV": 1.21}, {"ion pair": "e⁻ + Ni(vtms)(CO)2 → Ni(vtms)(CO)⁻ + CO⁺ + e⁻", "eV": {"ωB97M-V": 15.05, "PBE0-D3(BJ)": 14.88, "r²SCAN-D4": 14.84, "B2GP-PLYP-D3(BJ)": 16.9}, "agreement": "They agree on its sign, and span 2.06 eV (14% of ωB97M-V's).", "of_which_eV": {"zero-point": -0.18, "spin–orbit": 0.0}}]}], "notes": ["In ωB97M-V the lowest dissociative ionisation here is e⁻ + Ni(vtms)(CO)2 → Ni(vtms)(CO)⁺ (rearranged) + CO + 2 e⁻, at 7.83 eV. It's the lowest in the other methods too.", "Of the thresholds given, the lowest whose ion keeps its own bonds is e⁻ + Ni(vtms)(CO)2 → Ni(CO)2⁺ + SiMe3(vinyl) + 2 e⁻, at 8.70 eV.", "In ωB97M-V the lowest dissociative attachment here is e⁻ + Ni(vtms)(CO)2 → Ni(vtms)(CO)⁻ + CO, at 0.84 eV. Another is lower in r²SCAN-D4."]}, "structures": [{"species": "Ni(vtms)(CO)2", "spin": "singlet", "in_ωB97X-D3(BJ)": {"parts": [{"part": "Ni", "count": 1, "Hirshfeld_charge_e": 0.01}, {"part": "vtms", "count": 1, "distances_Å": {"Ni–C": [2.02, 2.021]}, "Hirshfeld_charge_e": -0.04}, {"part": "CO", "count": 2, "distances_Å": {"Ni–C": 1.797}, "Hirshfeld_charge_e": 0.01}], "angles_degrees": {"C–Ni–C": [114], "C–Ni–vtms": [121, 125]}, "zero_point_energy_eV": 4.696, "atoms_Å": "Ni 0.000 0.000 0.000; C -0.923 -1.694 -0.599; C 0.372 -1.634 -1.129; Si 0.703 -1.070 -2.879; C -0.376 0.417 -3.258; C 0.278 -2.455 -4.069; C 2.512 -0.631 -3.081; H -1.792 -1.419 -1.209; H -1.157 -2.322 0.269; H 1.155 -2.216 -0.623; H -0.229 0.749 -4.299; H -0.138 1.264 -2.595; H -1.445 0.181 -3.132; H -0.780 -2.746 -3.969; H 0.891 -3.349 -3.870; H 0.450 -2.151 -5.114; H 3.155 -1.481 -2.797; H 2.730 -0.387 -4.133; H 2.805 0.234 -2.468; C -1.301 0.777 0.966; O -2.127 1.272 1.574; C 1.552 0.905 0.017; O 2.528 1.491 0.061"}}, {"species": "Ni(vtms)(CO)2⁺", "spin": "doublet", "⟨S²⟩_in_ωB97M-V": 0.76, "starts_relaxed": {"by the learned potential": 26, "by DFT": 3}, "in_ωB97X-D3(BJ)": {"parts": [{"part": "Ni", "count": 1, "Hirshfeld_charge_e": 0.23, "Hirshfeld_spin": 1.0}, {"part": "vtms", "count": 1, "distances_Å": {"Ni–C": [2.143, 2.217]}, "Hirshfeld_charge_e": 0.37, "Hirshfeld_spin": 0.02}, {"part": "CO", "count": 2, "distances_Å": {"Ni–C": 1.965}, "Hirshfeld_charge_e": 0.19, "Hirshfeld_spin": -0.01}], "angles_degrees": {"C–Ni–C": [116], "C–Ni–vtms": [119, 123]}, "zero_point_energy_eV": 4.675, "atoms_Å": "Ni 0.000 0.000 0.000; C -0.697 -2.094 -0.207; C 0.557 -1.933 -0.738; Si 0.785 -1.259 -2.494; C -0.299 0.299 -2.522; C 0.133 -2.462 -3.745; C 2.572 -0.832 -2.774; H -1.599 -1.936 -0.811; H -0.863 -2.558 0.774; H 1.410 -2.292 -0.147; H -0.035 0.867 -3.429; H -0.170 1.080 -1.732; H -1.371 0.062 -2.589; H -0.917 -2.727 -3.545; H 0.725 -3.391 -3.737; H 0.189 -2.037 -4.760; H 3.197 -1.737 -2.703; H 2.708 -0.419 -3.787; H 2.968 -0.095 -2.061; C -1.617 0.860 0.711; O -2.552 1.349 1.096; C 1.689 0.969 0.254; O 2.664 1.502 0.416"}}, {"species": "Ni(vtms)(CO)2⁻", "spin": "doublet", "⟨S²⟩_in_ωB97M-V": 0.78, "starts_relaxed": {"by the learned potential": 26, "by DFT": 3}, "in_ωB97X-D3(BJ)": {"parts": [{"part": "Ni", "count": 1, "Hirshfeld_charge_e": -0.1, "Hirshfeld_spin": 0.12}, {"part": "vtms", "count": 1, "distances_Å": {"Ni–C": [2.015, 2.021]}, "Hirshfeld_charge_e": -0.39, "Hirshfeld_spin": 0.24}, {"part": "CO", "count": 1, "distances_Å": {"Ni–C": 1.769}, "Hirshfeld_charge_e": -0.25, "Hirshfeld_spin": 0.3}, {"part": "CO", "count": 1, "distances_Å": {"Ni–C": 1.777}, "Hirshfeld_charge_e": -0.26, "Hirshfeld_spin": 0.34}], "angles_degrees": {"C–Ni–C": [116], "C–Ni–vtms": [122, 123]}, "zero_point_energy_eV": 4.629, "atoms_Å": "Ni 0.000 0.000 0.000; C -1.494 -1.317 -0.308; C -0.369 -1.642 -1.119; Si -0.215 -1.163 -2.888; C -1.246 0.352 -3.304; C -0.832 -2.559 -4.020; C 1.577 -0.859 -3.374; H -2.370 -0.826 -0.747; H -1.718 -1.913 0.586; H 0.274 -2.466 -0.778; H -1.173 0.590 -4.380; H -0.901 1.217 -2.718; H -2.308 0.184 -3.062; H -1.891 -2.785 -3.809; H -0.253 -3.483 -3.850; H -0.743 -2.293 -5.088; H 2.207 -1.715 -3.080; H 1.678 -0.718 -4.464; H 1.969 0.031 -2.860; C -0.850 1.450 0.551; O -1.424 2.360 1.004; C 1.771 0.046 0.131; O 2.934 0.142 0.066"}}], "notes_on_the_results": {"doubts": ["ωB97M-V lies 0.38 eV outside the other functionals' range for e⁻ + Ni(vtms)(CO)2 → Ni(CO)2⁺ + SiMe3(vinyl) + 2 e⁻ (and over 0.3 eV for 1 more threshold), so the main value is unsure. In smaller compounds of transition metals where it did so, CCSD(T) usually lay towards the others.", "The double hybrid lies 2.10 eV outside the other functionals' range for e⁻ + Ni(vtms)(CO)2 → Ni(CO)2⁻ + SiMe3(vinyl)⁺ + e⁻ (and over 0.6 eV for the adiabatic ionisation energy, the vertical ionisation energy and 5 more thresholds). Either side may be wrong, as where one determinant describes a species badly.", "In the reference determinant of B2GP-PLYP-D3(BJ), Ni(CO)2⁻ is a mixture of spins (⟨S²⟩ is 1.35, against 0.75 for a pure doublet), which makes B2GP-PLYP-D3(BJ) less sure.", "In the reference determinant of B2GP-PLYP-D3(BJ), Ni(vtms)(CO)⁻ is a mixture of spins (⟨S²⟩ is 1.28, against 0.75 for a pure doublet), which makes B2GP-PLYP-D3(BJ) less sure."]}, "run_times": ["ωB97X-D3(BJ) relaxations of a neutral species, with its vibrations, and its single points in four functionals and with spin–orbit coupling, and its ions at that structure, its Hartree–Fock orbitals and its dipole in small fields, in PySCF (23 atoms): 1,225 s on 16 vCPUs (AMD EPYC).", "search over the ions' shapes, conformers and spins, with the learned potential OrbMol-v2, 4 runs (5 to 23 atoms): 16 to 132 s each on 4 vCPUs (AMD EPYC).", "ωB97X-D3(BJ) relaxations of a cation, with its vibrations, and its single points in four functionals and with spin–orbit coupling, in PySCF (23 atoms): 2,700 s on 16 vCPUs (AMD EPYC).", "ωB97X-D3(BJ) relaxations of an anion, with its vibrations, and its single points in four functionals and with spin–orbit coupling, in PySCF (23 atoms): 2,127 s on 16 vCPUs (Intel Xeon).", "ωB97X-D3(BJ) relaxations of a neutral species, with its vibrations, and its single points in four functionals and with spin–orbit coupling, and its ions at that structure, its Hartree–Fock orbitals and its dipole in small fields, in PySCF, 2 runs (2 to 5 atoms): 21 to 325 s each on 4 vCPUs (AMD EPYC).", "ωB97X-D3(BJ) relaxations of a cation, with its vibrations, and its single points in four functionals and with spin–orbit coupling, in PySCF, 2 runs (2 to 5 atoms): 26 to 322 s each on 4 vCPUs (AMD EPYC).", "ωB97X-D3(BJ) relaxations of an anion, with its vibrations, and its single points in four functionals and with spin–orbit coupling, in PySCF (5 atoms): 874 s on 4 vCPUs (AMD EPYC).", "ωB97X-D3(BJ) relaxations of a neutral species, with its vibrations, and its single points in four functionals and with spin–orbit coupling, and its ions at that structure, its Hartree–Fock orbitals and its dipole in small fields, in PySCF, 2 runs (18 to 21 atoms): 507 to 1,568 s each on 8 vCPUs (AMD EPYC, Intel Xeon).", "ωB97X-D3(BJ) relaxations of a cation, with its vibrations, and its single points in four functionals and with spin–orbit coupling, in PySCF, 2 runs (18 to 21 atoms): 427 to 2,070 s each on 8 vCPUs (Intel Xeon).", "ωB97X-D3(BJ) relaxations of an anion, in PySCF (18 atoms): 244 s on 8 vCPUs (AMD EPYC).", "search over shapes, conformers and spins, with the learned potential OrbMol-v2 (21 atoms): 70 s on 4 vCPUs (AMD EPYC).", "ωB97X-D3(BJ) relaxations of an anion, with its vibrations, and its single points in four functionals and with spin–orbit coupling, in PySCF (21 atoms): 3,652 s on 8 vCPUs (AMD EPYC).", "ωB97X-D3(BJ) relaxations of an anion, in PySCF (2 atoms): 14 s on 4 vCPUs (AMD EPYC)."]}